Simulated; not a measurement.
{"formula": "C5H5O3N", "space_group": "P-1", "property": "effective masses", "method": {"name": "r²SCAN+rVV10 without spin–orbit coupling or phonons, as the bare bands' conductivity masses, averaged over each edge's carriers at 300 K", "program": "The DFT code and BoltzTraP2 26.3.1"}, "notes": ["A carrier's mass is the harmonic mean over directions.", "The distance to the next band is the least at one k-point, among the states within 0.1 eV of the edge.", "Coordinates of k are in the reciprocal axes of the conventional cell.", "The remaining notes are on the crystal's structure and ground state.", "In a crystal of molecules, the gap in r²SCAN+rVV10 was typically 35 to 45% narrower than by G₀W₀ in our tests."], "structure": {"cell": {"a": 4.72, "b": 5.574, "c": 10.104, "alpha": 83.45, "beta": 76.79, "gamma": 78.32}, "sites": [["C", "2i", 0.0199, 0.4633, 0.2411], ["C", "2i", 0.0517, 0.2827, 0.7941], ["C", "2i", 0.1986, 0.4495, 0.3311], ["C", "2i", 0.2452, 0.1555, 0.8861], ["C", "2i", 0.3524, 0.2473, 0.4108], ["H", "2i", 0.0483, 0.6852, 0.7957], ["H", "2i", 0.2325, 0.0951, 0.4307], ["H", "2i", 0.3684, 0.3088, 0.507], ["H", "2i", 0.4237, 0.82, 0.6454], ["H", "2i", 0.4808, 0.2118, 1.0063], ["O", "2i", 0.2319, 0.68, 0.3474], ["O", "2i", 0.3027, 0.9299, 0.9015], ["O", "2i", 0.3454, 0.3067, 0.9457], ["N", "2i", 0.0722, 0.8496, 0.2685]], "relaxed_in": "r²SCAN+rVV10", "starting_structure": "a measured one from the Crystallography Open Database"}, "values": {"electron_mass_mₑ": 5.0, "electron_masses_by_direction_mₑ": {"at 7° from [01−1]": 2.3, "at 13° from [110]": 8.1, "at 29° from the normal to the bc plane": 30}, "electron_density_of_states_mass_mₑ": 7.2, "effective_density_of_conduction_states_at_300_K_per_cm3": 4.8e+20, "conduction_bottom_at": "Γ", "distance_to_the_next_conduction_band_eV": 0.1, "hole_mass_mₑ": 5.4, "hole_masses_by_direction_mₑ": {"at 14° from [1−10]": 2.3, "at 13° from [110]": 12, "at 8° from c": 23}, "hole_density_of_states_mass_mₑ": 7.1, "effective_density_of_valence_states_at_300_K_per_cm3": 4.8e+20, "valence_top_at": "zone-boundary point k = (0.5, 0.5, 0)", "distance_to_the_next_valence_band_eV": 0.03}, "ground_state": {"method": "r²SCAN+rVV10", "program": "dft", "energy_above_hull_meV_per_atom": 316, "magnetic_order": "none"}, "notes_on_the_results": {"notes": ["The remaining notes are on the crystal's structure and ground state.", "Its volume ends 10% smaller than in the measured structure from which it began. The calculation leaves out thermal and zero-point expansion.", "Another structure of this formula, a measured one (COD 2223524) in space group P2_1/c, made of separate C₅H₅O₃N molecules whose atoms are bonded differently, lies 133 meV per atom below the crystal."], "on_the_method": {"known_error": "We have no test on crystals of molecules or on bands as narrow as its electrons' and holes', whose masses depend strongly on the functional, and whose real carriers often hop as small polarons."}}, "run_times": {"this_property": ["r²SCAN+rVV10 single point with band energies, 6 runs (28 atoms, 40 k-points): from 6 s (bands at 1 k-point) to 17 s (bands at 320 k-points) on 16 vCPUs (AMD EPYC), summing to 71 s.", "BoltzTraP2, band interpolation and Boltzmann transport (28 atoms, 4 bands, 561 irreducible k-points): 8 s on 4 vCPUs (AMD EPYC).", "Together these used 19 vCPU-minutes."]}}